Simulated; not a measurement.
{"material": "amorphous Ta₀.₉Si₀.₁O₂.₄₅ on monolayer MoTe₂", "family": "amorphous insulators on monolayer channels", "design": {"channel": "MoTe2", "host": "Ta", "guest": "Si", "share": 0.1, "nitrogen": 0}, "what": "one periodic stack of amorphous Ta₀.₉Si₀.₁O₂.₄₅ and monolayer MoTe₂, with two interfaces", "formula": "Mo12Ta36H8O102Si4Te24", "method": "A stack is periodic, with one perfect trigonal prismatic sheet of 12 formula units between the two faces of a film of the insulator. The film was melted and quenched alone by the learned potential PET-MAD, with every mass set to 25 u, and four hydrogens on each face, which extra anions balance (two H₂O in an oxide). Restraints kept it within 21 Å, the anions apart, and each hydrogen on an anion near its face. That potential, with D3's dispersion, laid the sheet on the film and set the stack's height. Then r²SCAN+rVV10 relaxed its atoms for up to about eight steps at Γ, and r²SCAN at one other k-point lined up the sheet and the film's middle by the potentials at their atoms. The insulator's edges are medians over 6 cells of the glass alone, which PET-MAD quenched and r²SCAN relaxed. They are from PBE0 with 1/ε∞ of exact exchange, in one snapshot of PET-MAD's zero-point and 300 K vibrations. The sheet is cut from the 2H crystal, as r²SCAN+rVV10 relaxes that. Its edges are the free sheet's in HSE06, each moved as spin–orbit coupling moves r²SCAN's. The code is our DFT code, but for the crystal, the spin–orbit shifts and the glass's ε∞, which are VASP's.", "check_against_measurements": {"summary": "This method failed its check, against 20 barriers for holes by photoemission on MoS₂ and WS₂ of one or more layers. A change of insulator was 1.31 eV off (root mean square), where 0.5 was allowed and predicting no change gives 1.28. The values were 1.0 eV off, and the worst, one each of TiO₂ and ZnO, 2.5 eV. Three changes of channel on silica were 0.95 eV off, against 0.57. Six conduction edges by internal photoemission were from 0.4 eV too low to 1.4 eV too high. These figures are from before hydrogen was tethered to the anions in the melt. The channel's gap, which the barrier for electrons subtracts, is unchecked, as are the density, the permittivity and the bonds.", "properties": {}}, "caveats": ["The barriers rest on the dipoles of the film's faces, which the potential and the assumed amount of hydrogen set, and the standard errors leave that out. The potential feels no long-range field, and nothing keeps a film unpolarised. So a stack's barriers are for the film's middle, between faces whose own can differ by 2 eV. An insulator that is grown on a sheet may meet it quite differently, and its screening of the sheet's gap isn't included.", "A stack has a gap if r²SCAN gives it over 0.3 eV at its one k-point. The others are averaged in, and the mean is unsound if they are the majority.", "By our own rule, a cell is partly crystallised if its cations' strongest Bragg peak is over half a perfect crystal's. Glassy ones have 0.15 to 0.4 of it, and some lie between.", "The hybrid's gaps of these glasses can miss those of real films by about 2 eV either way. Silica's is 9.9 eV against a measured 8.9 (Afanas'ev and Stesmans, 2000).", "The quick quench leaves defects in some films, such as molecules of water, or silicon with under four anions."], "this_stack": {"electron_barrier_ev": 0.359, "hole_barrier_ev": 4.058, "r2scan_gap_at_one_k_point_ev": 1.126}, "mean_of_all_stacks": {"electron_barrier_ev": 0.47, "hole_barrier_ev": 3.946, "percent_with_a_gap": 93.75}, "partly_crystallised": false, "strongest_bragg_peak_of_the_cations": 0.294, "closest_pair_across_without_hydrogen": {"atoms": "Te–O", "angstrom": 3.28}, "hydrogens_on_no_anion": 0, "oxygens_with_two_or_more_hydrogens": 1, "silicons_with_under_four_anions": 0, "quench_ps": 14.4, "structure_from_learned_potential": {"lattice_angstrom": [[12.271, 0.0, 0.0], [-6.135, 10.627, 0.0], [0.0, 0.0, 26.467]], "sites_fractional": [["Mo", 0.165, 0.6539, 0.0644], ["Te", 0.8313, 0.3216, 0.9959], ["Te", 0.8328, 0.3225, 0.1317], ["Mo", 0.3325, 0.9892, 0.0638], ["Te", 0.9994, 0.6555, 0.996], ["Te", 0.9986, 0.6565, 0.1309], ["Mo", 0.165, 0.1548, 0.0615], ["Te", 0.8328, 0.8231, 0.9951], ["Te", 0.8319, 0.8219, 0.1315], ["Mo", 0.3334, 0.491, 0.0617], ["Te", 0.9975, 0.1552, 0.9946], ["Te", 0.0014, 0.1562, 0.1309], ["Mo", 0.5004, 0.8213, 0.0645], ["Te", 0.1642, 0.4889, 0.9949], ["Te", 0.167, 0.4875, 0.1313], ["Mo", 0.5013, 0.3227, 0.0614], ["Te", 0.1664, 0.9875, 0.9947], ["Te", 0.1658, 0.9913, 0.1311], ["Mo", 0.6658, 0.6556, 0.0628], ["Te", 0.333, 0.3228, 0.9939], ["Te", 0.3335, 0.323, 0.1271], ["Mo", 0.8332, 0.9894, 0.0637], ["Te", 0.5011, 0.6575, 0.9945], ["Te", 0.4991, 0.6536, 0.1315], ["Mo", 0.6653, 0.1552, 0.064], ["Te", 0.3324, 0.8191, 0.9981], ["Te", 0.3327, 0.8226, 0.1321], ["Mo", 0.8315, 0.4888, 0.0634], ["Te", 0.4994, 0.1533, 0.9949], ["Te", 0.4987, 0.157, 0.1314], ["Mo", 0.9994, 0.8237, 0.0633], ["Te", 0.6676, 0.4905, 0.9941], ["Te", 0.6641, 0.4882, 0.1307], ["Mo", 0.9991, 0.322, 0.0633], ["Te", 0.6656, 0.9884, 0.9963], ["Te", 0.6669, 0.9888, 0.132], ["O", 0.7616, 0.3106, 0.4477], ["O", 0.2377, 0.4503, 0.4265], ["O", 0.238, 0.4494, 0.5313], ["Ta", 0.9758, 0.7411, 0.3597], ["O", 0.114, 0.6399, 0.6771], ["Ta", 0.6609, 0.5865, 0.8154], ["O", 0.2035, 0.6977, 0.7657], ["Ta", 0.2146, 0.1539, 0.5716], ["O", 0.3076, 0.8938, 0.358], ["O", 0.826, 0.2207, 0.7564], ["O", 0.7768, 0.043, 0.6818], ["O", 0.3147, 0.9235, 0.4637], ["O", 0.8388, 0.5397, 0.2367], ["Ta", 0.5474, 0.4434, 0.5602], ["O", 0.6371, 0.8573, 0.3518], ["O", 0.6142, 0.1822, 0.7788], ["O", 0.2575, 0.0842, 0.5186], ["Ta", 0.1296, 0.5351, 0.7312], ["O", 0.4444, 0.7448, 0.7503], ["Ta", 0.2598, 0.7575, 0.4061], ["Ta", 0.3421, 0.5907, 0.5868], ["O", 0.9671, 0.3643, 0.3762], ["Ta", 0.6767, 0.7483, 0.3114], ["O", 0.5155, 0.3715, 0.6281], ["Ta", 0.08, 0.0911, 0.3964], ["O", 0.1992, 0.4666, 0.6213], ["O", 0.8945, 0.5672, 0.3351], ["O", 0.1001, 0.7977, 0.5341], ["O", 0.8265, 0.6476, 0.7939], ["O", 0.3146, 0.7152, 0.5609], ["O", 0.2699, 0.9523, 0.2529], ["Ta", 0.661, 0.9813, 0.548], ["O", 0.8426, 0.8123, 0.6199], ["O", 0.647, 0.4342, 0.2957], ["O", 0.9542, 0.9959, 0.4528], ["O", 0.2093, 0.4254, 0.3054], ["O", 0.3067, 0.2994, 0.2358], ["O", 0.5649, 0.9164, 0.4921], ["Ta", 0.6574, 0.3226, 0.6489], ["O", 0.3411, 0.9385, 0.8952], ["O", 0.024, 0.2271, 0.728], ["Ta", 0.4018, 0.2915, 0.6864], ["O", 0.0645, 0.1667, 0.2691], ["O", 0.1274, 0.2579, 0.829], ["O", 0.8581, 0.1625, 0.844], ["O", 0.8364, 0.1319, 0.2311], ["O", 0.6344, 0.8228, 0.5772], ["Si", 0.4404, 0.0191, 0.8516], ["O", 0.6392, 0.0587, 0.403], ["O", 0.8011, 0.4796, 0.6624], ["O", 0.415, 0.6654, 0.6482], ["O", 0.4346, 0.1524, 0.2922], ["O", 0.9671, 0.6828, 0.6091], ["O", 0.3422, 0.2624, 0.4476], ["O", 0.8018, 0.6879, 0.3045], ["O", 0.4808, 0.1508, 0.6506], ["O", 0.5733, 0.9887, 0.6064], ["Ta", 0.7109, 0.1058, 0.8056], ["Ta", 0.6668, 0.7141, 0.6166], ["O", 0.8242, 0.1468, 0.3305], ["O", 0.1212, 0.2139, 0.4591], ["Ta", 0.6591, 0.272, 0.5038], ["O", 0.6603, 0.3421, 0.5755], ["Ta", 0.511, 0.2512, 0.7854], ["O", 0.2717, 0.5306, 0.7228], ["O", 0.9943, 0.4648, 0.584], ["O", 0.1976, 0.1103, 0.3319], ["O", 0.678, 0.9612, 0.7701], ["O", 0.484, 0.5669, 0.5728], ["Ta", 0.9705, 0.8222, 0.573], ["O", 0.0285, 0.6652, 0.8402], ["Si", 0.7892, 0.5497, 0.2928], ["O", 0.8935, 0.8264, 0.5135], ["Ta", 0.8936, 0.0727, 0.2885], ["O", 0.5797, 0.4054, 0.8187], ["Ta", 0.4363, 0.9857, 0.6379], ["O", 0.5924, 0.396, 0.3986], ["O", 0.5005, 0.1589, 0.4838], ["Ta", 0.6015, 0.5379, 0.4286], ["Ta", 0.2553, 0.818, 0.5221], ["O", 0.948, 0.0202, 0.3519], ["O", 0.9619, 0.238, 0.6216], ["O", 0.7417, 0.2375, 0.6604], ["O", 0.3894, 0.4237, 0.7079], ["Ta", 0.9489, 0.1434, 0.4875], ["O", 0.7978, 0.901, 0.2731], ["O", 0.13, 0.2568, 0.3674], ["O", 0.9019, 0.8093, 0.4018], ["Ta", 0.361, 0.834, 0.7441], ["O", 0.6979, 0.158, 0.5349], ["O", 0.7185, 0.8501, 0.4479], ["O", 0.0917, 0.8632, 0.3186], ["O", 0.0571, 0.4423, 0.7924], ["Ta", 0.604, 0.8958, 0.4165], ["O", 0.0983, 0.204, 0.5564], ["Ta", 0.2904, 0.375, 0.4761], ["Ta", 0.4691, 0.6171, 0.7116], ["O", 0.5605, 0.6685, 0.2668], ["O", 0.0845, 0.7307, 0.4038], ["Si", 0.838, 0.8252, 0.4551], ["Ta", 0.2839, 0.0127, 0.321], ["O", 0.6599, 0.6406, 0.8761], ["Ta", 0.7827, 0.2252, 0.3849], ["O", 0.4121, 0.1389, 0.384], ["Ta", 0.97, 0.5472, 0.6386], ["O", 0.7459, 0.6598, 0.4591], ["O", 0.559, 0.6201, 0.7722], ["O", 0.6319, 0.8011, 0.6886], ["O", 0.6957, 0.5983, 0.5765], ["O", 0.3047, 0.8808, 0.6851], ["O", 0.606, 0.6263, 0.3719], ["Ta", 0.3365, 0.1021, 0.4499], ["O", 0.5767, 0.3353, 0.7145], ["Ta", 0.5314, 0.2928, 0.3374], ["O", 0.5872, 0.5959, 0.6692], ["O", 0.5277, 0.9531, 0.7009], ["Ta", 0.2325, 0.2785, 0.3012], ["O", 0.3406, 0.9399, 0.5788], ["O", 0.3962, 0.338, 0.33], ["O", 0.583, 0.0444, 0.8591], ["O", 0.1733, 0.0109, 0.4175], ["Ta", 0.0681, 0.3563, 0.5735], ["Si", 0.651, 0.9331, 0.708], ["O", 0.9848, 0.3078, 0.5109], ["O", 0.4294, 0.7877, 0.4114], ["O", 0.8344, 0.0359, 0.5374], ["O", 0.4589, 0.5108, 0.4681], ["Ta", 0.0083, 0.266, 0.7977], ["O", 0.27, 0.1957, 0.6402], ["Ta", 0.8885, 0.2196, 0.6865], ["O", 0.1995, 0.6092, 0.3667], ["O", 0.3592, 0.191, 0.7478], ["O", 0.4382, 0.149, 0.8445], ["O", 0.6749, 0.2611, 0.3479], ["O", 0.2168, 0.6884, 0.4733], ["O", 0.3913, 0.9419, 0.798], ["O", 0.8613, 0.1513, 0.4347], ["O", 0.6071, 0.415, 0.4985], ["O", 0.0903, 0.9826, 0.5927], ["Ta", 0.1394, 0.4325, 0.3686], ["O", 0.3604, 0.3234, 0.5458], ["O", 0.9785, 0.4138, 0.6904], ["H", 0.7802, 0.1635, 0.2374], ["H", 0.3973, 0.3443, 0.2353], ["H", 0.9285, 0.5867, 0.2326], ["H", 0.1922, 0.8748, 0.2476], ["H", 0.3061, 0.8488, 0.8949], ["H", 0.9051, 0.6649, 0.8113], ["H", 0.0964, 0.6956, 0.8157], ["H", 0.008, 0.5792, 0.8454]]}, "structure_after_r2scan": {"lattice_angstrom": [[12.271, 0.0, 0.0], [-6.135, 10.627, 0.0], [0.0, 0.0, 26.467]], "sites_fractional": [["Mo", 0.1574, 0.5899, 0.0545], ["Te", 0.8347, 0.268, 0.9908], ["Te", 0.835, 0.2697, 0.117], ["Mo", 0.3348, 0.9471, 0.055], ["Te", 0.0029, 0.6027, 0.9842], ["Te", 0.0024, 0.6024, 0.1238], ["Mo", 0.1577, 0.0915, 0.0542], ["Te", 0.8358, 0.7699, 0.9905], ["Te", 0.8349, 0.7688, 0.1182], ["Mo", 0.3357, 0.4475, 0.0543], ["Te", 0.0021, 0.1025, 0.9842], ["Te", 0.0035, 0.1031, 0.1248], ["Mo", 0.5154, 0.7686, 0.055], ["Te", 0.1688, 0.4353, 0.9841], ["Te", 0.1693, 0.4353, 0.1249], ["Mo", 0.5145, 0.269, 0.0534], ["Te", 0.1684, 0.9362, 0.9845], ["Te", 0.1678, 0.9359, 0.1246], ["Mo", 0.6574, 0.5907, 0.0539], ["Te", 0.3356, 0.2695, 0.9899], ["Te", 0.3374, 0.2688, 0.1168], ["Mo", 0.836, 0.9478, 0.0548], ["Te", 0.5021, 0.6023, 0.9841], ["Te", 0.5027, 0.601, 0.125], ["Mo", 0.6564, 0.089, 0.0546], ["Te", 0.337, 0.7684, 0.9931], ["Te", 0.3359, 0.7686, 0.1187], ["Mo", 0.8349, 0.4474, 0.0539], ["Te", 0.5017, 0.101, 0.9847], ["Te", 0.5021, 0.1029, 0.1247], ["Mo", 0.0133, 0.7694, 0.0543], ["Te", 0.6692, 0.4365, 0.9833], ["Te", 0.6676, 0.4346, 0.1239], ["Mo", 0.0142, 0.2692, 0.0544], ["Te", 0.6694, 0.9349, 0.9844], ["Te", 0.6693, 0.9352, 0.1253], ["O", 0.7614, 0.3238, 0.45], ["O", 0.2382, 0.4669, 0.4303], ["O", 0.2381, 0.4633, 0.5346], ["Ta", 0.9757, 0.7558, 0.3608], ["O", 0.1065, 0.6502, 0.6813], ["Ta", 0.6517, 0.5858, 0.8171], ["O", 0.204, 0.7077, 0.7686], ["Ta", 0.2138, 0.1653, 0.5743], ["O", 0.3071, 0.9094, 0.3611], ["O", 0.8201, 0.2258, 0.7574], ["O", 0.7767, 0.0525, 0.6824], ["O", 0.3126, 0.9382, 0.4659], ["O", 0.8328, 0.5679, 0.2338], ["Ta", 0.5473, 0.4526, 0.565], ["O", 0.6375, 0.8737, 0.3545], ["O", 0.6275, 0.2128, 0.7918], ["O", 0.2566, 0.0975, 0.5207], ["Ta", 0.1256, 0.5449, 0.7348], ["O", 0.4422, 0.7546, 0.7511], ["Ta", 0.2589, 0.7723, 0.4086], ["Ta", 0.3419, 0.6048, 0.589], ["O", 0.9687, 0.3777, 0.3793], ["Ta", 0.6762, 0.762, 0.3152], ["O", 0.5144, 0.3839, 0.6337], ["Ta", 0.0855, 0.1115, 0.397], ["O", 0.1971, 0.4838, 0.6235], ["O", 0.9061, 0.5866, 0.3314], ["O", 0.099, 0.8108, 0.5378], ["O", 0.8081, 0.6254, 0.7907], ["O", 0.314, 0.7301, 0.5638], ["O", 0.2713, 0.9753, 0.2566], ["Ta", 0.6629, 0.9964, 0.5499], ["O", 0.8371, 0.8225, 0.6222], ["O", 0.6539, 0.4507, 0.2977], ["O", 0.959, 0.0115, 0.4552], ["O", 0.2105, 0.4448, 0.3074], ["O", 0.3021, 0.333, 0.2339], ["O", 0.5645, 0.932, 0.4946], ["Ta", 0.6536, 0.333, 0.6542], ["O", 0.3212, 0.8948, 0.8822], ["O", 0.0212, 0.2369, 0.7304], ["Ta", 0.3979, 0.2965, 0.6914], ["O", 0.0642, 0.185, 0.273], ["O", 0.1276, 0.2658, 0.8302], ["O", 0.8582, 0.172, 0.8458], ["O", 0.8323, 0.1266, 0.2297], ["O", 0.6311, 0.835, 0.5789], ["Si", 0.4305, 0.0092, 0.8514], ["O", 0.638, 0.074, 0.4049], ["O", 0.7966, 0.4905, 0.6666], ["O", 0.4167, 0.6775, 0.6504], ["O", 0.4381, 0.1683, 0.2958], ["O", 0.9615, 0.6921, 0.6115], ["O", 0.3424, 0.2769, 0.4511], ["O", 0.8011, 0.7013, 0.3104], ["O", 0.4765, 0.16, 0.6538], ["O", 0.5773, 0.0057, 0.6082], ["Ta", 0.7084, 0.1148, 0.8096], ["Ta", 0.6604, 0.7257, 0.6197], ["O", 0.8237, 0.1615, 0.3316], ["O", 0.1216, 0.2302, 0.4607], ["Ta", 0.6602, 0.2867, 0.5062], ["O", 0.6528, 0.3506, 0.5796], ["Ta", 0.4992, 0.251, 0.7939], ["O", 0.2675, 0.5402, 0.7243], ["O", 0.9895, 0.4754, 0.5869], ["O", 0.201, 0.1313, 0.3332], ["O", 0.6762, 0.9728, 0.7712], ["O", 0.4832, 0.5783, 0.5764], ["Ta", 0.9665, 0.8333, 0.5759], ["O", 0.0192, 0.6843, 0.8391], ["Si", 0.7945, 0.5687, 0.2921], ["O", 0.8947, 0.8418, 0.5158], ["Ta", 0.8906, 0.0858, 0.2889], ["O", 0.5516, 0.4042, 0.8246], ["Ta", 0.437, 0.9976, 0.6389], ["O", 0.5923, 0.4123, 0.401], ["O", 0.502, 0.1729, 0.486], ["Ta", 0.601, 0.5524, 0.4323], ["Ta", 0.2539, 0.8322, 0.5242], ["O", 0.9507, 0.0412, 0.3551], ["O", 0.9617, 0.2502, 0.6237], ["O", 0.7393, 0.2479, 0.663], ["O", 0.3868, 0.4308, 0.7127], ["Ta", 0.9486, 0.1553, 0.489], ["O", 0.8007, 0.9121, 0.2777], ["O", 0.1398, 0.2785, 0.3697], ["O", 0.902, 0.8229, 0.4041], ["Ta", 0.3581, 0.8426, 0.7433], ["O", 0.7001, 0.1729, 0.537], ["O", 0.7219, 0.8688, 0.4507], ["O", 0.0927, 0.8825, 0.3221], ["O", 0.0559, 0.4477, 0.7948], ["Ta", 0.6044, 0.912, 0.4189], ["O", 0.1007, 0.2187, 0.5587], ["Ta", 0.2892, 0.3892, 0.479], ["Ta", 0.4657, 0.624, 0.7147], ["O", 0.5603, 0.6813, 0.271], ["O", 0.0837, 0.7448, 0.4055], ["Si", 0.8405, 0.8417, 0.457], ["Ta", 0.2847, 0.0307, 0.3247], ["O", 0.6707, 0.654, 0.8759], ["Ta", 0.7826, 0.2393, 0.386], ["O", 0.4149, 0.1579, 0.3867], ["Ta", 0.9649, 0.5575, 0.6419], ["O", 0.7461, 0.6753, 0.4621], ["O", 0.557, 0.6309, 0.7741], ["O", 0.6318, 0.8111, 0.6907], ["O", 0.6928, 0.6094, 0.5797], ["O", 0.3024, 0.8843, 0.683], ["O", 0.6034, 0.642, 0.3765], ["Ta", 0.3382, 0.117, 0.4518], ["O", 0.5712, 0.3373, 0.7195], ["Ta", 0.5325, 0.3126, 0.3381], ["O", 0.5828, 0.6039, 0.6717], ["O", 0.5268, 0.9623, 0.7011], ["Ta", 0.2337, 0.2994, 0.2996], ["O", 0.3447, 0.9573, 0.5789], ["O", 0.399, 0.355, 0.3294], ["O", 0.5734, 0.0362, 0.8593], ["O", 0.1773, 0.0273, 0.4177], ["Ta", 0.0661, 0.3701, 0.576], ["Si", 0.6507, 0.9439, 0.7098], ["O", 0.9867, 0.3211, 0.5128], ["O", 0.4296, 0.8042, 0.4143], ["O", 0.8367, 0.0507, 0.5404], ["O", 0.4574, 0.5248, 0.4714], ["Ta", 0.0062, 0.273, 0.8005], ["O", 0.2704, 0.205, 0.6429], ["Ta", 0.8861, 0.2295, 0.6891], ["O", 0.2015, 0.625, 0.3695], ["O", 0.3541, 0.1937, 0.7514], ["O", 0.4248, 0.1397, 0.8498], ["O", 0.6779, 0.2792, 0.3506], ["O", 0.2161, 0.7024, 0.4757], ["O", 0.3976, 0.9667, 0.7911], ["O", 0.8579, 0.1621, 0.4373], ["O", 0.6087, 0.4293, 0.5023], ["O", 0.0861, 0.9941, 0.5953], ["Ta", 0.1411, 0.4479, 0.3711], ["O", 0.3608, 0.3364, 0.5499], ["O", 0.9751, 0.4235, 0.693], ["H", 0.8243, 0.1942, 0.215], ["H", 0.3885, 0.3891, 0.2246], ["H", 0.9202, 0.6118, 0.2241], ["H", 0.1942, 0.8989, 0.2486], ["H", 0.3377, 0.8568, 0.9114], ["H", 0.8904, 0.6552, 0.8077], ["H", 0.0992, 0.7117, 0.8223], ["H", 0.0166, 0.6305, 0.8663]]}, "definitions": "The barrier for holes is the channel's valence edge less the insulator's, and that for electrons is the insulator's conduction edge less the channel's. By our own rule, the glass's valence edge passes over one filled level for every 20 anions, which in oxides usually puts it 0.2 to 0.7 eV under the highest, and with nitrogen can put it further. Its conduction edge passes over up to as many empty levels that are spread over fewer than ten atoms.", "run_times": ["r²SCAN and HSE06 on the channel in our DFT code, 2 runs (3 to 12 atoms): 17 to 235 s each on 16 vCPUs (AMD EPYC, Intel Xeon).", "melt, quench and vibrations of the glass with PET-MAD, 6 runs (100 atoms): 1,555 to 1,980 s each on 4 vCPUs (AMD EPYC).", "r²SCAN relaxation of the glass in our DFT code, 6 runs (100 atoms): 198 to 371 s each on 16 vCPUs (AMD EPYC, Intel Xeon).", "levels of the glass in our DFT code, once with HSE06 and twice with dielectric-dependent PBE0, 6 runs (100 atoms): 230 to 503 s each on 16 vCPUs (AMD EPYC, Intel Xeon).", "melt and quench of the film with PET-MAD, 16 runs (150 atoms): 1,159 to 2,894 s each on 4 vCPUs (AMD EPYC, Intel Xeon).", "relaxation of the sheet on the film with PET-MAD and D3, 16 runs (186 atoms): 396 to 979 s each on 4 vCPUs (AMD EPYC, Intel Xeon).", "r²SCAN+rVV10 relaxation of the stack in our DFT code, 16 runs (186 atoms): 117 to 529 s each on 16 vCPUs (AMD EPYC, Intel Xeon)."]}